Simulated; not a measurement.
{"formula": "Ba8IrPdAu2", "space_group": "P2/m", "property": "Mössbauer parameters", "of": {"nucleus": "193Ir"}, "method": {"name": "r²SCAN", "program": "dft", "known_error": "These runs use's own PAW data, which differ from the ground state's."}, "notes": ["Spin–orbit coupling is left out, which can move the gradients at and beside Ir and Au. In our tests it moved some heavy elements' by next to nothing, and Bi's in Bi₂Se₃ by over half."], "values": {"sites": {"Ir": {"isomer_shift_mm_per_s": 3.09, "quadrupole_splitting_mm_per_s": -0.76, "Vzz_1e21_V_per_m2": -4.87, "asymmetry": 0.3, "Vzz_axis": "at 87° to its shortest bond (to Ba)"}}}, "structure": {"cell": {"a": 7.6, "b": 9.44, "c": 7.677, "beta": 90.55}, "sites": [["Ba", "2m", 0.2707, 0, 0.2963], ["Ba", "2n", 0.2807, 0.5, 0.3064], ["Ba", "4o", 0.2035, 0.2401, 0.8199], ["Ir", "1a", 0, 0, 0], ["Pd", "1b", 0, 0.5, 0], ["Au", "2l", 0.5, 0.2477, 0.5]], "relaxed_in": "r²SCAN", "starting_structure": "a calculated one from the Alexandria database"}, "ground_state": {"method": "r²SCAN", "program": "dft", "energy_above_hull_meV_per_atom": null, "magnetic_order": "none"}, "notes_on_the_results": {"notes": ["The parameters are for atoms at rest. Velocities are for the γ ray of 73 keV. The splitting has the sign of eQVzz, for the ground level's tabulated quadrupole moment Q of +751 mb (Stone, IAEA, INDC(NDS)-0833, 2021).", "By Löwdin's projections in the DFT code, Ir's d orbitals hold 8.35 electrons, and dxy + dx²−y² − (dxz + dyz)/2 − dz² is −0.02, with z along the axis of Vzz. These counts move charge from anions to cations, so they compare only between sites with like neighbours, and to about 0.03 electron. A positive imbalance makes Vzz more positive, but uneven p orbitals, which aren't counted, often outweigh it.", "The isomer shift is against Ir metal, from the density at the nucleus by a straight line that is fitted to the measured shifts of 7 sites. So few sites make the known error itself unsure, and five of them are complex ions, which we calculated in salts of our own choice.", "The remaining notes are on the crystal's structure and ground state.", "We don't give the energy above the hull, which is in doubt."]}, "run_times": {"this_property": ["r²SCAN single point with electric field gradients (12 atoms, 360 k-points): 2.9 min on 4 vCPUs (Intel Xeon).", "r²SCAN single point with electric field gradients on a coarser k-mesh as a check (12 atoms, 160 k-points): 2.5 min on 4 vCPUs (Intel Xeon).", "r²SCAN single point (12 atoms, 160 k-points): 26 s on 16 vCPUs (AMD EPYC).", "Together these used 29 vCPU-minutes."]}}